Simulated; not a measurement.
{"formula": "Cs2KNa2ReO6", "space_group": "C2/m", "property": "effective masses", "method": {"name": "r²SCAN without spin–orbit coupling or phonons, as the bare bands' conductivity masses, averaged over each edge's carriers at 300 K", "program": "The DFT code and BoltzTraP2 26.3.1", "known_error": "We have no test on bands as narrow as its holes', whose masses depend strongly on the functional, and whose real carriers often hop as small polarons, while in our tests the electrons' masses of 12 semiconductors were 8% off HSE06's."}, "notes": ["A carrier's mass is the harmonic mean over directions.", "The distance to the next band is the least at one k-point, among the states within 0.1 eV of the edge.", "Spin–orbit coupling on its heavy atoms can change the masses markedly.", "Coordinates of k are in the reciprocal axes of the conventional cell.", "The remaining notes are on the crystal's structure and ground state.", "The gap in r²SCAN is typically 20 to 30% too narrow, by our tests."], "values": {"electron_mass_mₑ": 1.6, "electron_masses_by_direction_mₑ": {"at 7° from c": 0.87, "at 7° from the normal to the bc plane": 2.4, "along b": 3.9}, "electron_density_of_states_mass_mₑ": 1.8, "effective_density_of_conduction_states_at_300_K_per_cm3": 5.9e+19, "conduction_bottom_at": "Γ", "distance_to_the_next_conduction_band_eV": 0.24, "hole_mass_mₑ": 6.5, "hole_masses_by_direction_mₑ": {"at 5° from [101]": 3.3, "along b": 7.8, "at 14° from [10−1]": 39}, "hole_density_of_states_mass_mₑ": 8.2, "effective_density_of_valence_states_at_300_K_per_cm3": 5.9e+20, "valence_top_at": "zone-boundary point k = (0, 0, 0.5)", "distance_to_the_next_valence_band_eV": 0.06}, "structure": {"cell": {"a": 6.565, "b": 12.554, "c": 5.696, "beta": 107.75}, "sites": [["Cs", "4g", 0, 0.177, 0], ["K", "2c", 0, 0, 0.5], ["Na", "4h", 0, 0.3891, 0.5], ["Re", "2b", 0, 0.5, 0], ["O", "4i", 0.3092, 0, 0.1927], ["O", "8j", 0.1648, 0.3934, 0.2082]], "relaxed_in": "r²SCAN", "starting_structure": "a calculated one from the Open Quantum Materials Database"}, "ground_state": {"method": "r²SCAN", "program": "dft", "energy_above_hull_meV_per_atom": 48, "magnetic_order": "none"}, "run_times": {"this_property": ["r²SCAN single point with band energies, 5 runs (12 atoms, 40 k-points): from 6 s (bands at 77 k-points) to 25 s (bands at 320 k-points) on 16 vCPUs, summing to 80 s.", "BoltzTraP2, band interpolation and Boltzmann transport (12 atoms, 7 bands, 595 irreducible k-points): 8 s on 4 vCPUs (AMD EPYC).", "Together these used 22 vCPU-minutes."]}}